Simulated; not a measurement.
{"formula": "K3NbO(PO4)2", "space_group": "P2_1/c", "property": "relaxed structure and formation energy", "method": {"name": "r²SCAN", "program": "dft", "known_error": "On oxides and halides in our tests, it missed measured formation enthalpies by 0.07 eV per atom and volumes by 1% on average. Its competing phases and elements may have used any of our builds. Put on one zero, their energies agreed within 0.13 meV per atom in nine of ten, but about one magnetic run in fifty ended in another state."}, "notes": ["A learned potential took the relaxation's first steps, and DFT finished it. No distortion of lower symmetry was looked for, except any that an order of spins or orbitals brings, so the crystal may be unstable against one.", "The hull is built from a list of measured and predicted phases of these elements, in the same method. Most of those were relaxed by a learned potential and then loosely by DFT, which in a few left the potential's cell as it was.", "In our tests the cohesive energies of 22 transition metals missed by 0.4 eV per atom on average, and a compound carries its elements' errors in proportion.", "A label such as K1 counts that element's sites, in the structure's order.", "The formation energy is relative to bcc K, bcc Nb, black P (measured enthalpies usually start from red P or else from white P, which lies higher) and O₂ molecules.", "Our list of phases has no other structure of this formula, so none was compared.", "In a wide-gap oxide of Ti, V, Nb, Ta, Mo or W, the gap in r²SCAN is typically 0 to 15% below the measured edge of absorption, by our tests."], "structure": {"cell": {"a": 5.215, "b": 17.612, "c": 9.772, "beta": 89.98}, "sites": [["K", "4e", 0.2418, 0.1374, 0.0742], ["K", "4e", 0.2484, 0.0733, 0.4564], ["K", "4e", 0.2521, 0.7037, 0.0418], ["Nb", "4e", 0.2315, 0.5897, 0.6861], ["P", "4e", 0.2574, 0.2123, 0.7629], ["P", "4e", 0.2681, 0.5386, 0.3307], ["O", "4e", 0.0049, 0.18, 0.8314], ["O", "4e", 0.0718, 0.0261, 0.8611], ["O", "4e", 0.2198, 0.5804, 0.8641], ["O", "4e", 0.2245, 0.571, 0.1901], ["O", "4e", 0.2525, 0.5969, 0.4472], ["O", "4e", 0.252, 0.2009, 0.6103], ["O", "4e", 0.2917, 0.2069, 0.3096], ["O", "4e", 0.4604, 0.4989, 0.66], ["O", "4e", 0.4766, 0.162, 0.8299]], "relaxed_in": "r²SCAN", "before_relaxation": {"source": "a calculated one from the Materials Project", "space_group": "P2_1/c", "cell": {"a": 5.294, "b": 17.936, "c": 9.94, "beta": 90.08}, "sites": [["K", "4e", 0.2438, 0.137, 0.0765], ["K", "4e", 0.2497, 0.0735, 0.4581], ["K", "4e", 0.2509, 0.7049, 0.0424], ["Nb", "4e", 0.2358, 0.5892, 0.6858], ["P", "4e", 0.2554, 0.2109, 0.7639], ["P", "4e", 0.2631, 0.5389, 0.3291], ["O", "4e", 0.0064, 0.1776, 0.8322], ["O", "4e", 0.06, 0.0231, 0.8584], ["O", "4e", 0.2257, 0.5804, 0.8643], ["O", "4e", 0.2266, 0.571, 0.189], ["O", "4e", 0.251, 0.5969, 0.4441], ["O", "4e", 0.2523, 0.199, 0.6128], ["O", "4e", 0.2824, 0.2086, 0.3097], ["O", "4e", 0.4722, 0.5009, 0.6597], ["O", "4e", 0.4768, 0.1629, 0.832]]}}, "values": {"formation_energy_eV_per_atom": -2.601, "energy_above_hull_meV_per_atom": 0, "cohesive_energy_eV_per_atom": 5.36, "band_gap_eV": 3.5, "gap_is_direct": true, "least_direct_gap_eV": 3.5, "density_g_per_cm3": 3.08, "volume_Å3_per_atom": 14.96, "magnetic_order": "none", "dimensions_of_bonding": 3, "is_polar": false, "nearest_neighbours_Å": {"P–O": 1.5, "Nb–O": 1.75, "K–O": 2.62}, "neighbours": {"K1": "8 O at 2.62 to 2.99 Å [1 more O at 3.37 Å]", "K2": "9 O at 2.71 to 3.42 Å [1 more O at 3.93 Å]", "K3": "8 O at 2.74 to 3.19 Å [1 more O at 3.63 Å]", "Nb": "6 O (1 at 1.75, 4 at 1.99 to 2.02 and 1 at 2.34 Å) [NbO₆ octahedron, uneven bonds, angles 81 to 99°]", "P1 and P2": "4 O at 1.50 to 1.59 Å", "O1 and O9": "1 P at 1.58 to 1.59 Å, 1 Nb at 1.99 to 2.02 Å (P–O–Nb 139 to 151°) and 2 K at 2.72 to 3.03 Å", "O2": "1 P at 1.56 Å, 1 Nb at 1.99 Å (P–O–Nb 153°) and 1 K at 2.99 Å", "O3": "1 Nb at 1.75 Å and 4 K at 2.79 to 3.28 Å", "O4": "1 P at 1.50 Å and 4 K at 2.75 to 3.42 Å", "O5": "1 P at 1.54 Å, 1 Nb at 2.34 Å (P–O–Nb 135°) and 2 K at 2.68 and 2.74 Å", "O6": "1 P at 1.50 Å and 4 K at 2.71 to 3.02 Å", "O7": "1 P at 1.51 Å and 4 K (3 at 2.62 to 2.79 and 1 at 3.19 Å)", "O8": "1 P at 1.56 Å, 1 Nb at 2.01 Å (P–O–Nb 150°) and 2 K at 2.79 and 3.35 Å"}, "shortest_distances_of_other_pairs_Å": {"K–P": 3.23, "K–K": 3.47, "K–Nb": 3.64}, "lowest_mixture_of_other_formulas": [{"formula": "K5P3O10", "space_group": "C2/c", "share_of_atoms": 0.6, "formation_energy_eV_per_atom": -2.455, "structure_is_by_analogy": true}, {"formula": "KNb2O4(PO4)", "space_group": "R3", "share_of_atoms": 0.4, "formation_energy_eV_per_atom": -2.741, "structure_is_from": "the Materials Project"}], "energy_above_that_mixture_meV_per_atom": -32}, "notes_on_the_results": {"notes": ["Through its 6 O, Nb shares corners with 5 P. Through its 4 O, P1 shares corners with 2 Nb. Through its 4 O, P2 shares corners with 3 Nb. That count leaves out K.", "The relaxed crystal is itself among the listed phases, one from the Materials Project, and the Materials Project or the COD lists a sample in its space group.", "No moments survive from a start with parallel spins.", "The band gap is direct, at Γ."]}, "run_times": {"relaxation_and_ground_state": ["The learned potential PET-MAD, first guess at the structure, which DFT may not use (60 atoms): 27 s on 4 vCPUs (AMD EPYC).", "r²SCAN single point, 2 runs (60 atoms): 22 s (12 k-points, spin-polarised) and 22 s (48 k-points) on 16 vCPUs (AMD EPYC).", "r²SCAN relaxation (60 atoms, 12 k-points, 6 steps): 21 s on 16 vCPUs (AMD EPYC).", "r²SCAN single point with band energies, 2 runs (60 atoms, 12 k-points): 12 s (bands at 5 k-points) and 41 s (bands at 28 k-points) on 16 vCPUs (AMD EPYC).", "Together these used 33 vCPU-minutes."]}}